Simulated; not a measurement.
{"film": "Rh", "face": "Rh(111)", "precursor": "Rh(acac)3", "co_reactants": ["CH3CH2I", "H2"], "abbreviations": {"Hacac": "acetylacetone (enol), C5H8O2", "acac": "acetylacetonate, C5H7O2"}, "about": "A calculated cycle of thermal atomic layer deposition (ALD), in growth on one face of the film itself, so it says nothing of nucleation on another material. Its values are calculated, and use a measurement only where they say so. The precursor and the process may never have been tried, and volatility wasn't calculated. * marks an adsorbed species, (g) a gas and (s) a solid. Formulas show which atoms are joined, and no multiple bonds.", "caveat": "In rev-vdW-DF2's tests of this slab with Cl, CO and an adatom, a finer k-mesh than the energies' moved an energy of adsorption by up to 0.01 eV (0.6%), a wider cell (where the site was the same) by 0.04 eV (2.1%), and more held layers by 0.06 eV (3.0%), where the percentages are of those energies' mean size. The clean slab has no moment in rev-vdW-DF2, but r²SCAN+rVV10 has a magnetic state that is 3 meV an atom lower, which isn't used.", "series": ["Thermal ALD on Rh(111) with CH3CH2I and then H2, in which the metal's precursor changes", "Thermal ALD on Rh(111) from Rh(acac)3, in which the co-reactant changes", "Thermal ALD from Rh(acac)3 and CH3CH2I and then H2, in which the film or its face changes"], "conditions": "Rh(acac)3 at 10 Pa for 2 s, then CH3CH2I at 100 Pa for 10 s, then H2 at 100 Pa for 10 s, each followed by 5 s in vacuum.", "method": {"slab": "The slab was cut from the crystal at rev-vdW-DF2's lattice (a = 3.811 Å), and is 6.6 Å thick, with its lowest 50% of atoms held.", "dft": "Plane-wave PAW DFT in our DFT code. Each adsorbed fragment and each step was calculated alone on a slab about 11 to 14 Å wide. Learned potentials proposed poses and paths, and rev-vdW-DF2 gave the structures and the adsorbates' harmonic vibrations. r²SCAN+rVV10, optB88-vdW and RPBE are single points on those. optB88-vdW is close kin to rev-vdW-DF2, so their agreement shows little. RPBE has no dispersion, and can leave a molecule unbound on those structures, which acts as a false barrier to its landing, so its kinetics means little for bulky precursors. r²SCAN+rVV10 would make this slab a magnet, so for states with a moment it ran without spin, and rev-vdW-DF2's change with spin was added. ", "network": "The steps were listed by rule: the loss of each ligand, the scissions of small fragments, chosen transfers of H and of ligands, and the ways to volatile products. A step outside that list may be faster. A metal complex or silane that any of our cycles doses is taken only in the pose in which it lands, even where a step makes it on the face. Some have a form that is lower by 0.2 to about 2 eV, so such a step can be far too slow. A larger ligand breaks down only by the one or two routes that a rough search with the learned potential PET-MAD found easiest, and takes H in one order. That choice matters: for one Ru precursor, adding other cycles' carbon fragments cut the growth 7 to 600 times, and the precursor's own deposition thousands of times.", "rates": "Harmonic transition-state theory, on the adsorbates' own modes less a saddle's lowest, with those under 50 cm⁻¹ raised to that, and ideal gases with their full entropy. There's no tunnelling, and equivalent paths count once. Diffusion and a molecule's landing in its adsorbed state are assumed to have no barrier. An atom joins or leaves a solid, with no barrier, as a bare adatom. On a flat face a lone one usually lies well above the solid, so the last ligand may leave more easily at a real step or island. A metal atom can also do so with one of the face's O, as at a kink, and in a further run with one halogen. Either can give etching, which may or may not be real. Where DFT's layers of a compound film's own elements, or of Al or Zn, gather into islands, atoms also pass straight between those and the solids, which can speed etching as well as growth, though a step's values are a lone adatom's. Other atoms first have to leave theirs.", "simulation": "Our own mean-field rate equations, with 15 sites a nm² and nothing fitted to measurements, ran from the clean face for up to 100 cycles. Residues can go on building up for thousands, so even a growth that isn't marked as still changing may later fall, or stop. By-products never return, one with a metal, Si or B but no C or H leaves no faster than its vapour pressure in that functional allows (where it isn't also a reactant, and the calculated solids and 100 Pa of O2 can make it up; RPBE's is often many powers of ten above the others', and can give false etching), and the face keeps its structure. In a cycle, residues stay on top and block the face, and a solid that their chemical potentials favour is only noted. The precursor was also run by itself, on the steps that all its cycles on this face share, and once more with its metal's carbides, nitrides, oxides and phosphides free to grow and one atomic layer of the film within reach. Any carbon of its own can also become graphite, with no barrier, in a third such run, and in no other. In those three its own O, and its N except on a nitride, are crowded as its other fragments are. No other solid has a surface of its own, so the model can miss the growth of an oxide that ends a real window. The cycles ended sooner only where they repeated exactly, or were very slow to integrate. Any others are marked as still changing if their deposit varied by over 5% plus 0.005 atoms a nm² in the last 30, unless they swing. A swing's mean can depend on the time steps. Bare foreign adatoms that are under 1e-20 a site name no solid, unless the face also holds islands of them, or bare carbon chains.", "crowding": "A fragment's binding weakens as in DFT's layers of it, or of one with the same two or more atoms other than H, and steeply beyond the densest, which a small cell can make too sharp for a large ligand. Any other, and NH3, is raised by the layer's spreading pressure times its van der Waals footprint, and if it's volatile by at most its binding. Any attraction in DFT's layers is left out, unless single atoms gather into islands. A gas with a calculated vapour pressure counts as volatile above 1e-4 Pa, a sharp switch that can itself start or stop the growth. Only this cycle's own layers lend their curves, so another cycle on this face may crowd the same fragment differently. A molecule that may lie on top of the layer takes almost no room, so one that evaporates slowly can pile up past a layer. A metal complex's saddle is raised as its reactants are, and any other by the mean of its two sides. There are no hydrogen bonds between unlike species, so NH3 and H2O are hindered too much. In 5678 of our rev-vdW-DF2 calculations of a fragment or a saddle in a layer of another, made after this rule was chosen, the mean rise was 0.52 eV, and 0.80 eV by this rule, whose mean error was 0.50 eV (77% of the rises' mean size). 40% of those layers were of O, CO, Cl or F, and 75% on pure metals. A full layer can jam, since a step's products need their whole size in it, which can give a false lack of growth. Growth can be very sensitive to those sizes: making one residue 7% smaller cut one cycle's a hundredfold, and giving fragments that differ only in H their own sizes, in place of one, moved some onsets by over 200 K, in several functionals alike. The model also assumes that H crowds only H, that bare metal atoms crowd only each other, that a co-reactant's own O, N, halogen, Si, B, Al or Zn species crowd only each other (but for O beside a halide or oxide precursor), and that all the rest crowd each other. In DFT's layers those groups do crowd each other. The assumption stands in for a real layer's defects and for reactions on top of it, so the groups' amounts can add up to more than a real face holds. One further run has a single group. Where a layer was calculated in two cells, and its lone fragment binds more strongly in the wider one than in the narrower, that gain is left out, as is any smaller repulsion."}, "checks_against_measurements": ["This model missed our pass mark against published processes (70% of each outcome right, and temperatures within 50 K, better than guessing their median and 75% in order). So did an earlier version, whose cases guided its changes. It ran at its own doses, on flat faces, and is fitted to no case, but wasn't built blind to any. Growth counted, self-limited or not, at any temperature that the paper tried, unless one foreign solid stayed favoured. The figures are rev-vdW-DF2's. Its new cases are too few for a pass. Of 6 processes that grew the metal, it grew it in 3, but all of those are just old cases with one more dose. In 6 that grew an oxide or a nitride, it grew no metal, but nothing else either. For 7 precursors, its temperatures of decomposition were a mean 219 K from the published ones (42% of the absolute temperature; +162 K with its sign), or 120 K (23%; +40 K) if their carbon can become graphite, against 85 K for guessing their median. Many of the published ones are only upper bounds, and one is disputed. On the old cases, which are no test of the changes, it grew the metal in 19 of the 24 that did (RPBE in 4, and rev-vdW-DF2 in 2 if every adsorbate crowds every other), and wrongly in 3 of the 11 that didn't. It was off by 78 K (16%; +58 K) in 18 lowest reported temperatures of growth, against 47 K for guessing, and by 267 K (50%; +255 K) in 8 of decomposition, or 126 K (24%; +37 K) with graphite, against 86 K. Temperatures outside 50 to 650 °C count as those ends, and without graphite 9 of the 15 precursors didn't decompose below 650 °C. Most of the processes that grew the metal burn the ligands of Ru, Rh or Ir, and none confirms the model's growth from a chloride, or of a silicide or an aluminide.", "Against the tabulated enthalpies of 26 whole reactions of 12 precursors (halides, carbonyls and RuO₄), for each molecule of precursor, the mean absolute error was 1.57 eV (47% of the mean size) in rev-vdW-DF2, 1.59 (47%) in r²SCAN+rVV10, 1.94 (57%) in optB88-vdW and 1.76 (52%) in RPBE. Every one was too far uphill in every method, so the methods' spread doesn't show this error. VASP repeated three of them in all but RPBE, and was a further 0.05 to 0.36 eV uphill (2% to 13% of the error). In rev-vdW-DF2, 93 differences between them of over 0.3 eV (5.1 on average) were 15% off, and 95% had the right sign. So rev-vdW-DF2 missed our pass mark (0.5 eV and 15%). For 3 that burn two precursors' ligands, the mean absolute error was 5.53 eV (8.9% of the mean size) in rev-vdW-DF2, 4.46 (7.1%) in r²SCAN+rVV10, 5.67 (9.1%) in optB88-vdW and 4.88 (7.8%) in RPBE. So rev-vdW-DF2 missed our pass mark (the same).", "Against 15 barriers of small molecules on Ru, Rh, Ir and NiAl, derived from measurements (three are those of functionals that match molecular beams, one of them RPBE), the mean absolute error was 0.41 eV (46% of the mean size) in rev-vdW-DF2, 0.50 (55%) in r²SCAN+rVV10, 0.35 (39%) in optB88-vdW and 0.16 (18%) in RPBE. On average rev-vdW-DF2 put the 7 from the gas 0.56 eV (77%) too low, the 5 splittings on the surface 0.29 eV (31%) too low and the 3 recombinations 0.28 eV (22%) too high. In rev-vdW-DF2, 29 differences between them of over 0.2 eV (0.87 on average) were 58% off, and 86% had the right sign. So rev-vdW-DF2 missed our pass mark (0.2 eV and 25%, with differences under 50% off and 85% right in sign). RPBE met it. Trends between faces are barely tested. No measured case had a halogen, a precursor or a large ligand, or was on Mo or a silicide.", "Against 9 binding energies of H, O and small molecules on Ru, Rh and Ir, derived from measurements, the mean absolute error was 0.33 eV (29% of the mean size) in rev-vdW-DF2, 0.49 (43%) in r²SCAN+rVV10, 0.33 (29%) in optB88-vdW and 0.29 (25%) in RPBE. In rev-vdW-DF2, all of them were too strong. RPBE's error is mostly that of NH₃ and two alkanes, which it binds too weakly or not at all. In rev-vdW-DF2, 7 differences between them of over 0.2 eV (0.61 on average) were 25% off, and 100% had the right sign. So rev-vdW-DF2 missed our pass mark (0.2 eV and 25%, with differences under 50% off and 85% right in sign). Trends between faces are barely tested. No measured case had a halogen, a precursor or a large ligand, or was on Mo or a compound."], "this_network": {"fragments": 63, "steps": {"with a saddle": 83, "with no saddle on their lowest proposed path": 1, "with an estimated top": 5, "dropped, since a fragment of theirs falls apart by itself": 3}, "layers": 12}, "how_steps_are_given": "Each functional's list is the reaction energy and the barrier (electronic, in eV), and log10 of the rate constant per second at 200, 300 and 400 °C. All are for the bare face, and count from reactants that lie apart, so crowding changes them. A rate is the constant times each reactant's coverage, and a landing's is for one site at its dose's pressure. The bonds and the prefactor are rev-vdW-DF2's, and the prefactor goes with the electronic barrier at 300 °C. The lists of fastest steps rank only scissions, chosen transfers and desorption, and not additions or most other reverse steps, which may be faster.", "cycle": {"simulation": "rev-vdW-DF2's at 300 °C", "outcome": "self-limited growth", "its last cycle's balance for each Rh atom, to two figures, without traces but with side reactions, which an endless supply of gas can make huge": "Rh(acac)3(g) + 85 CH3CH2I(g) → Rh(s) + 84 C2H4(g) + 6 CO(g) + 30 H2(g) + 41 I2(g) + 12 CH4(g) + 4.3 HI(g)", "doubt": "For its gases to leave at 300 °C, the model's crowding has to weaken their binding: I2's by at least 2.6 eV. On a real face they may stay, or react in another way.", "route": "One closed route along that cycle's net flows, for one unit of Rh. Others run beside it, so its net reaction needn't be the balance. On balance this route takes up no CH3CH2I.", "net": {"reaction": "Rh(acac)3(g) + 15/2 H2(g) → Rh(s) + 6 CO(g) + 9 CH4(g)", "electronic energy, and free energy at 200, 300 and 400 °C with each gas at 1 bar, in eV": {"rev-vdW-DF2": [-0.21, -5.34, -6.47, -7.57], "r²SCAN+rVV10": [-0.22, -5.35, -6.48, -7.57], "optB88-vdW": [-0.34, -5.47, -6.61, -7.7], "RPBE": [-3.34, -8.47, -9.61, -10.7]}, "agreement": "The functionals agree on the sign at 300 °C, where they differ by up to 3.14 eV, or 43% of its mean size.", "by_other_methods": {"about": "Enthalpy at 298 K, partly from measurement. The gases and the solid's free atoms are in each method, in Gaussians, with rev-vdW-DF2's vibrations. The atoms condense by their elements' measured enthalpies of sublimation (CRC Handbook, 2000), and a compound forms from its elements in rev-vdW-DF2. It has no spin–orbit coupling, whose lowering of a heavy atom would put deposition further downhill. No rate or simulation uses it. Against the tabulated enthalpies of 12 reductions of gaseous halides and oxides by H₂, the mean absolute error was 0.46 eV (20% of the mean size) in ωB97M-V, 0.55 (23%) in ωB97M(2) and 0.35 (15%) in CCSD(T). So ωB97M-V missed our pass mark (0.5 eV and 15%). On the 26 reactions by which the slabs' methods were checked, the mean absolute error was 0.72 eV (21% of the mean size) in ωB97M-V, 0.85 (25%) in ωB97M(2) and 0.32 (9.4%) in CCSD(T). On the 3 that burn ligands, the mean absolute error was 1.68 eV (2.7% of the mean size) in ωB97M-V, 1.68 (2.7%) in ωB97M(2) and 0.32 (2.1%) in CCSD(T) (on the 1 that gave a value). No scored case had Rh or Ir.", "enthalpy_at_25_°C_eV": {"ωB97M-V": -2.96, "ωB97M(2)": -2.73}}}, "doses": [{"dose": "Rh(acac)3", "sum": "Rh(acac)3(g) → Rh(s) + 6 CO(g) + 15/2 H2(g) + 6 CH* + 3 C*", "steps": [{"step": "Rh(acac)3(g) → Rh(acac)3*", "rev-vdW-DF2": [-2.44, 0.0, 3.6, 3.6, 3.5], "r²SCAN+rVV10": [-3.27, 0.0, 3.6, 3.6, 3.5], "optB88-vdW": [-2.52, 0.0, 3.6, 3.6, 3.5], "RPBE": [1.55, 1.55, -21.9, -19.1, -17.1]}, {"step": "Rh(acac)3* → Rh(CH3C(O)CHC(CH2)O)(acac)2* + H*", "rev-vdW-DF2": [-1.2, 0.39, 10.1, 10.6, 10.9], "r²SCAN+rVV10": [-1.55, 0.33, 10.7, 11.1, 11.4], "optB88-vdW": [-1.04, 0.5, 8.9, 9.6, 10.1], "RPBE": [0.23, 0.5, 8.9, 9.6, 10.1], "bonds_at_the_saddle": "C–H 1.39 Å", "log10_prefactor": 14.0}, {"step": "Rh(CH3C(O)CHC(CH2)O)(acac)2* → Rh(acac)2* + CH3C(O)CHC(CH2)O*", "rev-vdW-DF2": [-0.39, 0.96, 4.5, 6.2, 7.5], "r²SCAN+rVV10": [-0.4, 1.09, 3.1, 5.1, 6.5], "optB88-vdW": [-0.33, 0.92, 5.0, 6.6, 7.8], "RPBE": [-0.82, 0.56, 8.7, 9.8, 10.5], "bonds_at_the_saddle": "Rh–O 2.72 Å", "log10_prefactor": 14.7}, {"step": "Rh(acac)2* → Rh(CH3C(O)CHC(CH2)O)(acac)* + H*", "rev-vdW-DF2": [-0.42, 0.42, 10.5, 11.1, 11.5], "r²SCAN+rVV10": [-0.53, 0.39, 10.7, 11.3, 11.7], "optB88-vdW": [-0.36, 0.47, 9.9, 10.6, 11.1], "RPBE": [-0.28, 0.41, 10.6, 11.2, 11.6], "bonds_at_the_saddle": "C–H 1.41 Å", "log10_prefactor": 14.8}, {"step": "Rh(CH3C(O)CHC(CH2)O)(acac)* → Rh(acac)* + CH3C(O)CHC(CH2)O*", "note": "Its top is the highest of several saddles.", "rev-vdW-DF2": [0.93, 1.29, 0.2, 2.7, 4.3], "r²SCAN+rVV10": [1.1, 1.36, -0.5, 2.1, 3.8], "optB88-vdW": [0.89, 1.26, 0.6, 2.9, 4.6], "RPBE": [0.27, 1.07, 2.7, 4.7, 6.0], "bonds_at_the_saddle": "Rh–O 2.47 Å", "log10_prefactor": 14.0}, {"step": "Rh(acac)* → Rh(CH3C(O)CHC(CH2)O)* + H*", "rev-vdW-DF2": [-0.53, 0.35, 9.9, 10.3, 10.6], "r²SCAN+rVV10": [-0.7, 0.29, 10.5, 10.8, 11.0], "optB88-vdW": [-0.42, 0.46, 8.8, 9.4, 9.8], "RPBE": [-0.15, 0.61, 7.1, 8.0, 8.7], "bonds_at_the_saddle": "C–H 1.40 Å", "log10_prefactor": 13.4}, {"step": "Rh(CH3C(O)CHC(CH2)O)* → Rh* + CH3C(O)CHC(CH2)O*", "rev-vdW-DF2": [0.39, 0.71, 5.3, 6.6, 7.6], "r²SCAN+rVV10": [0.37, 0.68, 5.6, 6.9, 7.8], "optB88-vdW": [0.41, 0.71, 5.3, 6.6, 7.6], "RPBE": [0.4, 0.77, 4.7, 6.2, 7.2], "bonds_at_the_saddle": "Rh–O 2.38 Å", "log10_prefactor": 12.9}, {"step": "CH3C(O)CHC(CH2)O* → CH2C(O)CHC(CH2)O* + H*", "times": "3", "rev-vdW-DF2": [-0.4, 0.26, 10.7, 10.9, 11.1], "r²SCAN+rVV10": [-0.52, 0.2, 11.3, 11.4, 11.6], "optB88-vdW": [-0.29, 0.39, 9.3, 9.8, 10.2], "RPBE": [-0.12, 0.52, 7.9, 8.7, 9.2], "bonds_at_the_saddle": "C–H 1.44 Å", "log10_prefactor": 13.2}, {"step": "CH2C(O)CHC(CH2)O* → CH2C(O)CHC(CH)O* + H*", "times": "3", "rev-vdW-DF2": [0.54, 1.13, 3.2, 5.1, 6.4], "r²SCAN+rVV10": [0.63, 1.24, 2.0, 4.1, 5.5], "optB88-vdW": [0.62, 1.2, 2.4, 4.4, 5.8], "RPBE": [0.38, 0.99, 4.7, 6.3, 7.4], "bonds_at_the_saddle": "C–H 1.58 Å", "log10_prefactor": 15.0}, {"step": "CH2C(O)CHC(CH)O* → CH2C(O)CHCO* + CH*", "times": "3", "rev-vdW-DF2": [-0.68, 0.52, 7.8, 8.7, 9.4], "r²SCAN+rVV10": [-0.86, 0.52, 7.8, 8.7, 9.4], "optB88-vdW": [-0.59, 0.6, 7.0, 8.1, 8.8], "RPBE": [-0.45, 0.65, 6.4, 7.6, 8.4], "bonds_at_the_saddle": "C–C 1.82 Å", "log10_prefactor": 13.3}, {"step": "CH2C(O)CHCO* → CH2C(CH)O* + CO*", "times": "3", "rev-vdW-DF2": [-0.26, 0.82, 5.4, 6.9, 7.9], "r²SCAN+rVV10": [-0.28, 0.91, 4.4, 6.1, 7.3], "optB88-vdW": [-0.23, 0.81, 5.5, 7.0, 8.0], "RPBE": [-0.44, 0.6, 7.7, 8.8, 9.6], "bonds_at_the_saddle": "C–C 1.83 Å", "log10_prefactor": 14.1}, {"step": "CH2C(CH)O* → CH2C(C)O* + H*", "times": "3", "rev-vdW-DF2": [-0.1, 0.45, 10.3, 10.9, 11.4], "r²SCAN+rVV10": [-0.17, 0.56, 9.1, 10.0, 10.6], "optB88-vdW": [-0.02, 0.47, 10.1, 10.8, 11.3], "RPBE": [-0.04, 0.23, 12.6, 12.9, 13.1], "bonds_at_the_saddle": "C–H 1.55 Å", "log10_prefactor": 14.9}, {"step": "CH2C(C)O* → CH2CO* + C*", "times": "3", "rev-vdW-DF2": [-0.29, 0.55, 8.4, 9.3, 10.0], "r²SCAN+rVV10": [-0.39, 0.65, 7.3, 8.5, 9.3], "optB88-vdW": [-0.27, 0.54, 8.5, 9.4, 10.1], "RPBE": [-0.27, 0.39, 10.1, 10.8, 11.2], "bonds_at_the_saddle": "C–C 1.99 Å", "log10_prefactor": 14.2}, {"step": "CH2CO* → CHCO* + H*", "times": "3", "rev-vdW-DF2": [-0.17, 0.5, 9.6, 10.3, 10.8], "r²SCAN+rVV10": [-0.14, 0.56, 8.9, 9.7, 10.3], "optB88-vdW": [-0.12, 0.55, 9.0, 9.8, 10.4], "RPBE": [-0.26, 0.4, 10.6, 11.2, 11.6], "bonds_at_the_saddle": "C–H 1.54 Å", "log10_prefactor": 14.7}, {"step": "CHCO* → CO* + CH*", "times": "3", "rev-vdW-DF2": [-1.19, 0.24, 11.0, 11.4, 11.7], "r²SCAN+rVV10": [-1.33, 0.2, 11.4, 11.8, 12.0], "optB88-vdW": [-1.13, 0.32, 10.1, 10.7, 11.0], "RPBE": [-1.11, 0.31, 10.2, 10.8, 11.1], "bonds_at_the_saddle": "C–C 1.59 Å", "log10_prefactor": 13.5}, {"step": "CO* → CO(g)", "times": "6", "rev-vdW-DF2": [2.1, 2.1, -5.7, -1.9, 0.7], "r²SCAN+rVV10": [2.3, 2.3, -7.8, -3.7, -0.8], "optB88-vdW": [2.0, 2.0, -4.6, -1.0, 1.5], "RPBE": [1.58, 1.58, -0.2, 2.7, 4.6], "log10_prefactor": 16.6}, {"step": "2 H* → H2*, with no saddle by assumption", "times": "15/2", "note": "Many starts of H2* fell apart as they relaxed on the learned potential PET-MAD, so the simulation lets it split and rejoin with no saddle, beside any path that has one. DFT didn't test that.", "reaction_energy_eV": {"rev-vdW-DF2": 0.57, "r²SCAN+rVV10": 0.62, "optB88-vdW": 0.53, "RPBE": 0.53}}, {"step": "H2* → H2(g)", "times": "15/2", "rev-vdW-DF2": [0.47, 0.47, 9.4, 10.2, 10.7], "r²SCAN+rVV10": [0.65, 0.65, 7.4, 8.6, 9.3], "optB88-vdW": [0.39, 0.39, 10.3, 10.9, 11.3], "RPBE": [0.22, 0.22, 12.0, 12.3, 12.6], "log10_prefactor": 14.3}, {"step": "Rh* → Rh(s)", "reaction_energy_eV": {"rev-vdW-DF2": -1.55, "r²SCAN+rVV10": -1.62, "optB88-vdW": -1.47, "RPBE": -1.36}}]}, {"dose": "H2", "sum": "15 H2(g) + 6 CH* + 3 C* → 9 CH4(g)", "steps": [{"step": "H2(g) → H2*", "times": "15", "rev-vdW-DF2": [-0.47, 0.0, 5.8, 5.7, 5.7], "r²SCAN+rVV10": [-0.65, 0.0, 5.8, 5.7, 5.7], "optB88-vdW": [-0.39, 0.0, 5.8, 5.7, 5.7], "RPBE": [-0.22, 0.0, 5.8, 5.7, 5.7]}, {"step": "H2* → 2 H*", "times": "15", "rev-vdW-DF2": [-0.57, 0.02, 13.0, 13.1, 13.1], "r²SCAN+rVV10": [-0.62, 0.01, 13.0, 13.1, 13.1], "optB88-vdW": [-0.53, 0.04, 13.0, 13.1, 13.1], "RPBE": [-0.53, 0.03, 13.0, 13.1, 13.1], "bonds_at_the_saddle": "H–H 1.17 Å", "log10_prefactor": 13.3}, {"step": "C* + H* → CH*", "times": "3", "rev-vdW-DF2": [-0.28, 0.74, 5.5, 6.9, 7.8], "r²SCAN+rVV10": [-0.17, 0.82, 4.7, 6.2, 7.3], "optB88-vdW": [-0.35, 0.74, 5.5, 6.9, 7.9], "RPBE": [-0.37, 0.73, 5.6, 7.0, 8.0], "bonds_at_the_saddle": "C–H 1.61 Å", "log10_prefactor": 13.4}, {"step": "CH* + H* → CH2*", "times": "9", "rev-vdW-DF2": [0.59, 0.64, 6.3, 7.5, 8.4], "r²SCAN+rVV10": [0.65, 0.69, 5.7, 7.1, 8.0], "optB88-vdW": [0.56, 0.64, 6.3, 7.6, 8.4], "RPBE": [0.55, 0.62, 6.6, 7.8, 8.6], "bonds_at_the_saddle": "C–H 1.44 Å", "log10_prefactor": 13.2}, {"step": "CH2* + H* → CH3*", "times": "9", "rev-vdW-DF2": [0.18, 0.59, 6.7, 7.9, 8.7], "r²SCAN+rVV10": [0.23, 0.64, 6.1, 7.4, 8.3], "optB88-vdW": [0.12, 0.58, 6.8, 7.9, 8.8], "RPBE": [0.14, 0.58, 6.8, 7.9, 8.8], "bonds_at_the_saddle": "C–H 1.58 Å", "log10_prefactor": 13.1}, {"step": "CH3* + H* → CH4*", "times": "9", "rev-vdW-DF2": [0.05, 0.67, 6.7, 8.0, 9.0], "r²SCAN+rVV10": [0.22, 0.79, 5.3, 6.9, 8.1], "optB88-vdW": [-0.15, 0.57, 7.7, 8.9, 9.8], "RPBE": [-0.47, 0.44, 9.0, 10.0, 10.7], "bonds_at_the_saddle": "C–H 1.55 Å", "log10_prefactor": 13.9}, {"step": "CH4* → CH4(g)", "times": "9", "rev-vdW-DF2": [0.14, 0.14, 11.2, 11.3, 11.3], "r²SCAN+rVV10": [0.21, 0.21, 10.6, 10.8, 10.9], "optB88-vdW": [0.19, 0.19, 10.8, 10.9, 11.0], "RPBE": [-0.11, 0.0, 13.0, 13.1, 13.1], "log10_prefactor": 12.6}]}]}, "competing_reactions": {"fastest_steps_of_each_reactant_and_ligand": {"Rh(acac)3*": [{"step": "Rh(acac)3* → Rh(CH3C(O)CHC(CH2)O)(acac)2* + H*", "values": "as above"}, {"step": "Rh(acac)3* → Rh(acac)2* + acac*", "note": "Its top isn't a converged saddle, but is held where a learned potential's was.", "rev-vdW-DF2": [-1.3, 0.82, 5.0, 6.5, 7.5], "r²SCAN+rVV10": [-1.54, 0.94, 3.7, 5.4, 6.6], "optB88-vdW": [-1.12, 0.77, 5.5, 6.9, 7.9], "RPBE": [-0.33, 0.83, 4.8, 6.4, 7.4], "log10_prefactor": 13.7}, {"step": "Rh(acac)3* → Rh(acac)3(g)", "rev-vdW-DF2": [2.44, 2.44, -4.0, 0.6, 3.9], "r²SCAN+rVV10": [3.27, 3.27, -12.9, -6.7, -2.4], "optB88-vdW": [2.52, 2.52, -4.8, 0.0, 3.3], "RPBE": [-1.55, 0.0, 13.0, 13.1, 13.1], "log10_prefactor": 22.1}], "CH3CH2I*": [{"step": "CH3CH2I* → C2H4* + H* + I*", "note": "In DFT further bonds parted beyond its top. No minimum was found for CH2CH2I*, whose pieces stand for it.", "rev-vdW-DF2": [-1.58, 0.19, 11.8, 12.0, 12.2], "r²SCAN+rVV10": [-1.86, 0.21, 11.7, 11.9, 12.0], "optB88-vdW": [-1.49, 0.2, 11.7, 11.9, 12.1], "RPBE": [-1.22, 0.26, 11.1, 11.4, 11.6], "bonds_at_the_saddle": "C–H 1.20 Å", "log10_prefactor": 13.7}, {"step": "CH3CH2I* → C2H5* + I*", "rev-vdW-DF2": [-1.21, 0.39, 9.6, 10.2, 10.7], "r²SCAN+rVV10": [-1.4, 0.39, 9.6, 10.2, 10.7], "optB88-vdW": [-1.21, 0.4, 9.5, 10.1, 10.6], "RPBE": [-1.01, 0.54, 8.0, 8.9, 9.5], "bonds_at_the_saddle": "C–I 2.73 Å", "log10_prefactor": 13.6}, {"step": "CH3CH2I* → CH3CH2I(g)", "rev-vdW-DF2": [1.34, 1.34, 2.5, 4.8, 6.5], "r²SCAN+rVV10": [1.57, 1.57, 0.1, 2.8, 4.7], "optB88-vdW": [1.32, 1.32, 2.7, 5.0, 6.6], "RPBE": [0.32, 0.32, 13.0, 13.1, 13.1], "log10_prefactor": 16.6}], "H2*": [{"step": "H2* → 2 H*", "values": "as above"}, {"step": "H2* → H2(g)", "values": "as above"}], "acac*": [{"step": "acac* → CH3C(O)CHC(CH2)O* + H*", "rev-vdW-DF2": [-0.29, 0.39, 10.5, 11.1, 11.4], "r²SCAN+rVV10": [-0.41, 0.32, 11.2, 11.6, 11.9], "optB88-vdW": [-0.25, 0.46, 9.8, 10.4, 10.9], "RPBE": [-0.26, 0.43, 10.1, 10.7, 11.2], "bonds_at_the_saddle": "C–H 1.42 Å", "log10_prefactor": 14.5}]}, "the_precursor_alone": {"about": "One dose and purge of the precursor on the clean face at 400 °C, in rev-vdW-DF2's simulation.", "gases_given_off_less_taken_up_per_nm2": {"H2(g)": 6.1, "CO(g)": 3.5, "Rh(acac)3(g)": -0.58}, "left_on_each_nm2": {"C*": 4.0, "C2*": 0.59}, "one_of_its_routes": "Rh(acac)3(g) → Rh(s) + 6 CO(g) + 21/2 H2(g) + 9 C*", "steps": [{"step": "Rh(acac)3(g) → Rh(acac)3*", "values": "as above"}, {"step": "Rh(acac)3* → Rh(CH3C(O)CHC(CH2)O)(acac)2* + H*", "values": "as above"}, {"step": "Rh(CH3C(O)CHC(CH2)O)(acac)2* → Rh(acac)2* + CH3C(O)CHC(CH2)O*", "values": "as above"}, {"step": "Rh(acac)2* → Rh(CH3C(O)CHC(CH2)O)(acac)* + H*", "values": "as above"}, {"step": "Rh(CH3C(O)CHC(CH2)O)(acac)* → Rh(acac)* + CH3C(O)CHC(CH2)O*", "values": "as above"}, {"step": "Rh(acac)* → Rh(CH3C(O)CHC(CH2)O)* + H*", "values": "as above"}, {"step": "Rh(CH3C(O)CHC(CH2)O)* → Rh* + CH3C(O)CHC(CH2)O*", "values": "as above"}, {"step": "CH3C(O)CHC(CH2)O* → CH2C(O)CHC(CH2)O* + H*", "times": "3", "values": "as above"}, {"step": "CH2C(O)CHC(CH2)O* → CH2C(O)CHC(CH)O* + H*", "times": "3", "values": "as above"}, {"step": "CH2C(O)CHC(CH)O* → CH2C(O)CHCO* + CH*", "times": "3", "values": "as above"}, {"step": "CH2C(O)CHCO* → CH2C(CH)O* + CO*", "times": "3", "values": "as above"}, {"step": "CH2C(CH)O* → CH2C(C)O* + H*", "times": "3", "values": "as above"}, {"step": "CH2C(C)O* → CH2CO* + C*", "times": "3", "values": "as above"}, {"step": "CH2CO* → CHCO* + H*", "times": "3", "values": "as above"}, {"step": "CHCO* → CO* + CH*", "times": "3", "values": "as above"}, {"step": "CO* → CO(g)", "times": "6", "values": "as above"}, {"step": "CH* → C* + H*", "times": "6", "rev-vdW-DF2": [0.28, 1.03, 3.5, 5.2, 6.4], "r²SCAN+rVV10": [0.17, 0.98, 3.9, 5.6, 6.8], "optB88-vdW": [0.35, 1.09, 2.8, 4.6, 5.9], "RPBE": [0.37, 1.1, 2.7, 4.5, 5.9], "bonds_at_the_saddle": "C–H 1.61 Å", "log10_prefactor": 14.2}, {"step": "2 H* → H2*, with no saddle by assumption", "times": "21/2", "values": "as above"}, {"step": "H2* → H2(g)", "times": "21/2", "values": "as above"}, {"step": "Rh* → Rh(s)", "values": "as above"}]}, "by_thermodynamics": {"about": "Each reactant's most favourable overall reaction by itself or with the film, whatever its rate, among the calculated solids and this network's gases, by rev-vdW-DF2's free energy at 300 °C.", "Rh(acac)3": {"reaction": "Rh(acac)3(g) → Rh(s) + 27/4 C(s) + 3 CO2(g) + 21/4 CH4(g)", "electronic energy, and free energy at 200, 300 and 400 °C with each gas at 1 bar, in eV": {"rev-vdW-DF2": [-4.12, -9.22, -10.18, -11.11], "r²SCAN+rVV10": [-3.84, -8.94, -9.89, -10.83], "optB88-vdW": [-4.01, -9.11, -10.07, -11.0], "RPBE": [-4.95, -10.05, -11.01, -11.94]}, "agreement": "The functionals agree on the sign at 300 °C, where they differ by up to 1.12 eV, or 11% of its mean size."}, "CH3CH2I": {"reaction": "1/3 Rh(s) + CH3CH2I(g) → 1/3 RhI3(s) + 3/4 C(s) + 5/4 CH4(g)", "electronic energy, and free energy at 200, 300 and 400 °C with each gas at 1 bar, in eV": {"rev-vdW-DF2": [-1.23, -1.23, -1.22, -1.21], "r²SCAN+rVV10": [-1.34, -1.34, -1.33, -1.33], "optB88-vdW": [-1.33, -1.33, -1.32, -1.32], "RPBE": [-0.8, -0.8, -0.79, -0.78]}, "agreement": "The functionals agree on the sign at 300 °C, where they differ by up to 0.54 eV, or 46% of its mean size."}, "H2": "none"}, "decomposition_in_the_gas": {"method": "Single points in Gaussian bases in our DFT code, on PBE0-D3(BJ) structures, for the single steps that a search with the learned potential OrbMol-v2 found likeliest. Saddles have transition-state theory's rates, and bonds that break without one a ceiling, from rejoining at every collision. The rates are for 10 Pa of the vapour in 100 Pa of N2, and are forward ones alone, so less is lost where the products rejoin. Surfaces, chains and routes of several steps aren't counted, and can be far faster. Against 5 measured rates of silanes' and aluminium alkyls' eliminations at high pressure, the rates were off by a mean factor of 18.1 in ωB97M-V, 19.8 in PBE0-D3(BJ) and 86.0 in r²SCAN-D4. As free-energy barriers, in ωB97M-V, 8 differences between them of over 0.2 eV (0.68 on average) were 29% off, and 100% had the right sign. So ωB97M-V missed our pass mark (tenfold, with differences under 50% off and 85% right in sign). No transition metal's rate was checked, nor the slowing at low pressure. These rates aren't in the simulation.", "Rh(acac)3": {"fastest_at_400_°C": "Rh(acac)3 → Rh(acac)2 + acac", "log10 of a ceiling on the calculated channels' forward rate per second at 200, 300 and 400 °C": {"ωB97M-V": [-8.3, -3.0, 0.8], "PBE0-D3(BJ)": [-8.3, -2.9, 0.8], "r²SCAN-D4": [-11.1, -5.8, -1.7], "ωB97M(2)": [-11.8, -5.9, -1.7]}}, "CH3CH2I": {"fastest_at_400_°C": "CH3CH2I → C2H5 + I", "log10 of a ceiling on the calculated channels' forward rate per second at 200, 300 and 400 °C": {"ωB97M-V": [-9.1, -5.1, -2.4], "PBE0-D3(BJ)": [-9.4, -5.3, -2.5], "r²SCAN-D4": [-8.0, -4.2, -1.5], "ωB97M(2)": [-10.2, -6.0, -3.1], "CCSD(T)": [-10.0, -5.8, -3.0]}}, "H2": {"fastest_at_400_°C": "H2 → 2 H", "log10 of a ceiling on the calculated channels' forward rate per second at 200, 300 and 400 °C": {"ωB97M-V": [-39.8, -31.6, -25.8], "PBE0-D3(BJ)": [-38.0, -30.1, -24.5], "r²SCAN-D4": [-39.4, -31.3, -25.6], "ωB97M(2)": [-39.8, -31.6, -25.8], "CCSD(T)": [-40.2, -31.9, -26.1]}}}}, "simulated_growth": {"about": "Simulated every 25 °C. Growth is the metal's atoms a nm² in the last cycle, and counts from 0.15. It's unlimited, as in chemical vapour deposition, if it's over 30 or if a dose of the precursor by itself still deposits over a quarter as much after 200 to 1,900 s of it, on the shared steps, which lack any traps or routes that this cycle's add. That deposit may then still be changing, by tenfold or more. What one reactant deposits otherwise is named at about that share, and etching is a net loss of the metal. Such rates assume an endless supply of gas. Self-limited growth needn't be saturated, since the cycle may clear the residues that stop a reactant by itself. A window is where growth is self-limited, the metal's share of the deposit is within 9 at.% of the film's, the precursor doesn't go on depositing with its residues, and no foreign solid is named. One is named only if it's favoured at the end of every dose (in unlimited growth, of the precursor's), among the elements and the incomplete set of compounds, nearly all binary, that were calculated. The face also has to hold over one atom a nm² of each of its foreign elements, even if only in whole ligands, so a solid may be favoured within a window too. Of several, the one that gains most for each of its atoms is named, though another may be more stable. All four functionals put every checked deposition from a halide, a carbonyl or RuO4 too far uphill, by about half of its enthalpy's mean size, so a lack of growth, or etching, may be false even where they agree.", "doubt": "The precursor's carbon has no sink in the model's main runs, so any that stays shuts the face, and limits the growth by assumption. A lack of deposition by the precursor alone, or a window's upper end, is therefore no sign that it's stable. In the other limit, if its carbon can also become graphite with no barrier, which may be too easy, the precursor alone first goes on depositing at 225 °C in rev-vdW-DF2. Only bare C atoms and chains become graphite, so any other fragments can jam the face, and delay that by over 100 K. Whether rev-vdW-DF2 has a window rests on which adsorbates are assumed to crowd each other.", "rev-vdW-DF2": {"outcomes": {"50 to 150 °C": "no growth of Rh", "175 °C": "self-limited growth, with solid C favoured", "200 to 650 °C": "self-limited growth"}, "°C": [100, 150, 200, 250, 300, 350, 400], "Rh in a cycle": [0.005, 0.022, 0.68, 0.77, 0.73, 0.65, 0.58], "Rh from the precursor alone, with no sink for its carbon": [0, 0, 0, 0, 0, 0, 0], "Rh from the precursor alone, if its residues can form solids, and its carbon graphite, with no barrier": [0, 0, 0.063, 1.3, 15, 120, 770], "C left in broken ligands by its first dose": [8.2, 8.8, 8.0, 7.2, 6.6, 5.9, 5.2], "at_150_°C_where_the_cycles_give_no_growth": {"left_on_each_nm2": {"CO*": 7.7, "I*": 6.9}, "most_limiting_step": "CO* → CO(g), in the dose and purge of CH3CH2I. Its barrier on the bare face is 2.10 eV. Made ten times faster both ways, it raises the growth a few cycles later from 0.022 to 0.098, the most of 30 tried that pile up no residue. Over the last 20 of 200 more cycles the mean growth is 0.11 with that haste, and 0.022 without."}}, "r²SCAN+rVV10": {"outcomes": {"50 °C": "no growth of Rh, with solid RhI3 favoured", "75 to 200 °C": "no growth of Rh", "225 to 650 °C": "self-limited growth"}, "°C": [100, 150, 200, 250, 300, 350, 400], "Rh in a cycle": [0, 0, 0.15, 0.82, 0.88, 0.85, 0.81], "Rh from the precursor alone, with no sink for its carbon": [0, 0.0091, 0, 0, 0, 0, 0], "Rh from the precursor alone, if its residues can form solids, and its carbon graphite, with no barrier": [0, 0.02, 0.038, 0.66, 7.9, 73, 460], "C left in broken ligands by its first dose": [8.3, 8.5, 11, 7.8, 7.9, 7.7, 7.3], "at_200_°C_where_the_cycles_give_no_growth": {"left_on_each_nm2": {"CO*": 8.0, "I*": 6.7}, "most_limiting_step": "CO* → CO(g), in the dose and purge of CH3CH2I. Its barrier on the bare face is 2.30 eV. Made ten times faster both ways, it raises the growth a few cycles later from 0.15 to 0.63, the most of 27 tried that pile up no residue. Over the last 20 of 200 more cycles the mean growth is 0.65 with that haste, and 0.15 without."}}, "optB88-vdW": {"outcomes": {"50 to 100 °C": "no growth of Rh, with solid C favoured", "125 to 150 °C": "no growth of Rh", "175 to 650 °C": "self-limited growth"}, "°C": [100, 150, 200, 250, 300, 350, 400], "Rh in a cycle": [0, 0.11, 0.81, 0.84, 0.79, 0.69, 0.58], "Rh from the precursor alone, with no sink for its carbon": [0.005, 0, 0, 0, 0, 0, 0], "Rh from the precursor alone, if its residues can form solids, and its carbon graphite, with no barrier": [0.0052, 0.014, 0.28, 5.0, 55, 430, 2500], "C left in broken ligands by its first dose": [8.8, 9.8, 8.0, 7.5, 7.0, 6.2, 5.3], "at_150_°C_where_the_cycles_give_no_growth": {"left_on_each_nm2": {"I*": 6.9, "CO*": 6.9}, "most_limiting_step": "CO* → CO(g), in the dose and purge of CH3CH2I. Its barrier on the bare face is 2.00 eV. Made ten times faster both ways, it raises the growth a few cycles later from 0.11 to 0.42, the most of 30 tried that pile up no residue. Over the last 20 of 200 more cycles the mean growth is 0.42 with that haste, and 0.11 without."}}, "RPBE": {"outcomes": {"50 to 650 °C": "no growth of Rh"}, "°C": [100, 150, 200, 250, 300, 350, 400], "Rh in a cycle": [0, 0, 0, 0, 0, 0, 0], "Rh from the precursor alone, with no sink for its carbon": [0, 0, 0, 0, 0, 0, 0], "Rh from the precursor alone, if its residues can form solids, and its carbon graphite, with no barrier": [0, 0, 0, 0, 0, 0, 0], "C left in broken ligands by its first dose": [0, 0, 0, 0, 0, 0, 0], "at_400_°C_where_the_cycles_give_no_growth": {"left_on_each_nm2": {"I*": 1.8, "C*": 0.84}}}, "rev-vdW-DF2, if every adsorbate crowds every other": {"50 °C": "no growth of Rh", "75 to 100 °C": "no growth of Rh, with solid C favoured", "125 to 500 °C": "no growth of Rh", "525 to 650 °C": "self-limited growth"}, "rev-vdW-DF2, if a metal atom can join or leave the film with one halogen, as at a kink": {"50 to 150 °C": "no growth of Rh", "175 °C": "self-limited growth, with solid C favoured", "200 to 650 °C": "self-limited growth"}}, "one_simulated_cycle": {"about": "Cycle 3 of rev-vdW-DF2's simulation at 300 °C, on each nm². Only the largest amounts are given.", "doses": [{"dose": "Rh(acac)3", "gases_given_off_less_taken_up": {"H2(g)": 6.8, "CO(g)": 4.4, "Rh(acac)3(g)": -0.73, "CH2CO(g)": 0.0082}, "left_after_its_purge": {"I*": 4.5, "C*": 3.1, "CH*": 1.2, "C2*": 0.69, "CHC*": 0.43}}, {"dose": "CH3CH2I", "gases_given_off_less_taken_up": {"CH3CH2I(g)": -63, "C2H4(g)": 61, "H2(g)": 33, "I2(g)": 30, "HI(g)": 0.73, "I(g)": 0.018, "C2H2(g)": 0.0063}, "left_after_its_purge": {"I*": 6.9, "C*": 1.8, "CH*": 1.8, "C2*": 1.5, "CHC*": 1.3}}, {"dose": "H2", "gases_given_off_less_taken_up": {"H2(g)": -17, "CH4(g)": 8.5, "HI(g)": 2.4, "C2H4(g)": 0.22}, "left_after_its_purge": {"I*": 4.5}}]}, "simulated_window_up_to_400_°C": {"rev-vdW-DF2": "200 to 400 °C", "r²SCAN+rVV10": "225 to 400 °C", "optB88-vdW": "175 to 400 °C", "RPBE": "none", "agreement": "The functionals disagree on whether there is one.", "rev-vdW-DF2, if every adsorbate crowds every other": "none", "rev-vdW-DF2, if a metal atom can join or leave the film with one halogen, as at a kink": "200 to 400 °C", "what the precursor's own deposition leaves of each window if its carbon can also become graphite with no barrier": {"rev-vdW-DF2": "200 °C", "r²SCAN+rVV10": "none", "optB88-vdW": "175 °C"}, "caveat": "Within rev-vdW-DF2's window, a long dose of the precursor by itself favours solid C. It might go on decomposing on that solid, which the model can't show, so a real window may end far lower.", "solids_within_a_cycle": "At 300 °C rev-vdW-DF2 favours solid C after Rh(acac)3, by 0.94 eV an atom; and C after CH3CH2I, by 0.99 eV an atom. The model keeps such atoms on top, for another dose to remove, so a real film may be less pure, or that solid.", "self-limited growth, without the window's other conditions": {"rev-vdW-DF2": "175 to 400 °C", "r²SCAN+rVV10": "225 to 400 °C", "optB88-vdW": "175 to 400 °C", "RPBE": "none"}}}